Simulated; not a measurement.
{"material": "amorphous SiO₂/largely crystalline HfO₂ with an oxide layer of 75% Sc and 25% P", "family": "dipole layers between amorphous silica and largely crystalline hafnia", "design": {"dopant": "P", "codopant": "Sc", "share": 75}, "added_cations_1e14_per_cm2": {"P": 1.81, "Sc": 5.44}, "method": "Learned potentials made this structure. NEP89 quenched the two films, and PET-MAD relaxed them, and then, with every mass set to 25 u, melted the middle of the stack at 5000 K, held it at 3200 K for 4.5 ps, cooled it to 1400 K in 9 ps and then to 100 K, and relaxed it. r²SCAN at 500 eV (PAW, Γ point, dipole correction) then relaxed it for up to 12 steps, towards 0.12 eV/Å. Atoms tagged 0 stayed where the potentials put them, and those tagged 2 moved as one body. The undoped stacks' and crystalline oxides' values were calculated beforehand in the DFT code, with the same PAW files. A threshold shift is the vacuum step of a blank, which is the same stack with a layer of HfO₂, less this stack's. In trials with P alone, no chain of bonds joined the silica to the hafnia in 3 of 16 cells. The shift of such a cell is that of two separate faces with the oxide between them, and not of a bonded gate stack.", "check_against_measurements": "This method missed its check: for six elements, differences between mean shifts were 0.32 V off, where 0.25 was allowed and predicting no change gives 0.44. That supports a large change's direction, and not its size. The other quantities are unchecked. No measured shift was compared for P. Measured with Sc alone, in other stacks: −0.05 V for a whole film of its oxide, with fixed charge taken out (Adachi et al., ECS Transactions 11(4), 157, 2007).", "limits": "There is no silicon channel, gate metal or fixed charge, and the layer was put at the interface by hand. The potentials have no explicit long-range electrostatics. PET-MAD's energies favour large dipoles more than r²SCAN's do, so it probably exaggerates differences between layers. The slab's free faces can set its gap. The melt's height is fixed by an assumed volume for each oxide, which the added thickness mostly repeats.", "note": "This is one small glass. Its step scatters from glass to glass by 0.6 to 1.2 V, depending on the layer, so only the mean of many is a prediction. A state's shares are as the DFT code divides it among the atoms, and another division would give other shares.", "zero_of_the_shifts": "The blank only adds HfO₂ to HfO₂, which should shift nothing, yet its vacuum step lies 0.26 ± 0.05 V from that of the stack with no layer, for an unknown cause. So the zero of these shifts is unsure by about that much, and those from the blank were mostly more negative than the measured ones. This layer's mean shift is negative from the blank and positive from the stack with no layer, so the calculation doesn't show which way it moves a threshold.", "threshold_shift_of_all_cells_V": {"mean": -0.219, "standard_error": 0.077, "cells": 128, "mean_from_the_stack_with_no_layer": 0.046}, "r2SCAN": {"vacuum_step_hafnia_less_silica_eV": -0.408, "slab_gap_eV": 4.421, "highest_filled_state_shares": {"O": 0.94, "Si": 0.0, "Hf": 0.04, "Sc": 0.03, "P": 0.0}, "lowest_empty_state_shares": {"O": 0.55, "Si": 0.15, "Hf": 0.08, "Sc": 0.21, "P": 0.0}, "threshold_shift_V": -0.646, "largest_force_left_eV_per_angstrom": 0.094, "dopants": {"P": {"effective_coordination_number": 3.97, "oxygen_bond_angstrom": 1.546, "share_of_its_oxygens_on_Si": 0.0, "share_of_its_oxygens_on_Hf": 0.38}, "Sc": {"effective_coordination_number": 4.32, "oxygen_bond_angstrom": 2.027, "share_of_its_oxygens_on_Si": 0.0, "share_of_its_oxygens_on_Hf": 0.68}}, "Si_O_Si_bridges": 48, "oxygens_on_one_Si": 0, "O_O_bonds": 0}, "structure_from_the_learned_potentials": {"cell_angstrom": [10.5, 10.5, 29.0], "elements": "O Si O O O Si Si Si Si O O Si O O Si O O Si O O O Si O O O O O Si Si Si O O O O O Si O Si O Si O O O Si Si O O O Si Si O O Si O Si O O O O O O Si O O Si O O O O O O Si Hf O O Hf O Hf O Hf O O Hf O Hf O O O O O Hf Hf Hf O O Hf O O O Hf O Hf O Hf O O O O Hf Hf Hf Hf O Hf O O O Hf O O O O O Hf O Hf O O O O Hf O O O O Hf O O O O O Hf O O O O Sc P O O Sc O Sc O O O Sc O Sc O O P Sc O O O", "tags": "0001011010000111101011011110001101000101110000011001111010000110010101112222112111222211111122212211222211112211122221122121221111122111212222111111111111111111111111", "positions_angstrom": [[9.705, 2.914, 5.181], [5.353, 4.503, 6.592], [2.316, 9.972, 5.705], [6.168, 3.691, 10.488], [0.91, 6.389, 7.521], [9.238, 6.263, 11.72], [5.26, 10.454, 11.645], [0.956, 6.766, 5.922], [1.64, 7.034, 11.53], [6.154, 0.969, 7.787], [7.594, 1.298, 5.619], [10.492, 2.656, 8.331], [0.578, 3.699, 7.236], [7.641, 8.632, 10.19], [4.946, 2.67, 10.766], [1.535, 7.265, 9.921], [2.252, 10.136, 10.112], [9.18, 1.547, 5.957], [5.237, 10.111, 10.05], [6.654, 5.392, 6.212], [1.116, 3.637, 11.53], [2.294, 9.9, 11.715], [1.204, 1.643, 8.709], [1.024, 0.181, 12.38], [8.141, 7.311, 12.392], [5.543, 1.557, 11.807], [9.171, 4.638, 11.937], [7.882, 5.614, 7.218], [3.874, 9.891, 6.242], [2.011, 6.292, 8.707], [9.713, 6.974, 15.538], [6.41, 6.28, 9.858], [5.508, 2.968, 6.074], [0.191, 6.77, 12.177], [10.183, 0.298, 5.608], [0.75, 9.684, 6.171], [4.953, 0.424, 5.539], [7.742, 7.178, 9.487], [9.308, 1.839, 7.556], [2.425, 4.405, 10.99], [10.207, 0.032, 10.104], [3.685, 3.474, 11.333], [0.666, 5.363, 5.099], [6.073, 1.426, 6.221], [3.725, 6.947, 6.404], [9.153, 5.271, 6.373], [5.13, 4.514, 8.213], [2.24, 4.821, 9.406], [10.036, 3.409, 11.274], [10.303, 4.247, 5.914], [4.221, 5.457, 5.947], [9.874, 3.335, 9.659], [1.014, 0.086, 9.13], [8.926, 9.88, 12.237], [6.319, 4.751, 9.296], [3.804, 10.355, 7.806], [9.616, 1.961, 11.89], [2.442, 7.147, 5.468], [4.506, 8.368, 6.167], [0.769, 9.697, 7.804], [0.193, 8.203, 5.705], [7.77, 8.816, 11.819], [6.347, 9.462, 12.329], [7.91, 7.113, 7.868], [4.909, 0.551, 8.756], [2.224, 8.366, 12.196], [7.689, 4.542, 8.439], [4.404, 1.934, 9.43], [3.37, 6.848, 8.001], [3.759, 10.299, 12.361], [9.062, 6.472, 10.118], [10.042, 0.412, 11.68], [0.93, 6.511, 23.463], [0.921, 2.509, 21.894], [0.929, 5.034, 22.079], [4.427, 1.257, 23.475], [0.954, 0.796, 18.408], [2.655, 10.131, 18.587], [2.679, 5.36, 23.895], [0.906, 2.214, 19.877], [4.352, 3.857, 18.416], [9.67, 8.902, 20.227], [6.177, 3.92, 22.369], [6.179, 0.108, 23.901], [0.926, 1.254, 23.474], [7.925, 10.287, 22.08], [6.09, 1.059, 20.072], [0.792, 5.95, 18.006], [6.155, 6.32, 19.832], [2.634, 4.833, 16.371], [8.314, 2.531, 16.445], [4.398, 2.281, 19.773], [7.928, 6.51, 23.465], [4.424, 7.758, 21.887], [0.927, 10.289, 22.073], [6.264, 4.7, 18.333], [2.676, 2.55, 23.849], [7.923, 2.51, 21.889], [7.694, 0.793, 18.077], [9.676, 10.19, 18.418], [6.18, 7.8, 23.842], [7.927, 1.258, 23.473], [4.428, 10.285, 22.086], [2.677, 3.918, 22.373], [9.801, 3.605, 20.261], [2.721, 1.1, 20.07], [4.278, 8.897, 18.382], [2.78, 6.368, 19.612], [6.177, 9.172, 22.37], [9.676, 9.174, 22.359], [5.995, 10.161, 18.47], [2.516, 4.735, 18.417], [4.972, 0.84, 15.133], [4.428, 6.505, 23.47], [2.671, 7.803, 23.84], [9.67, 2.554, 23.851], [7.923, 7.76, 21.88], [0.884, 7.492, 19.684], [1.089, 3.277, 18.137], [9.678, 5.365, 23.893], [4.427, 5.034, 22.08], [9.731, 0.985, 16.557], [9.678, 7.805, 23.83], [4.482, 7.478, 19.756], [4.424, 2.506, 21.89], [2.676, 9.171, 22.365], [6.34, 3.492, 16.664], [2.569, 3.644, 20.238], [9.667, 6.344, 19.963], [6.267, 8.89, 20.089], [7.995, 7.44, 19.728], [9.679, 0.11, 23.891], [6.178, 5.358, 23.893], [0.886, 8.851, 18.247], [2.101, 2.664, 15.195], [7.824, 2.099, 19.863], [2.673, 0.108, 23.894], [7.939, 6.016, 18.011], [7.927, 5.037, 22.078], [0.93, 7.759, 21.876], [6.174, 2.551, 23.844], [9.676, 3.922, 22.374], [6.202, 3.61, 20.163], [4.062, 3.995, 14.419], [4.948, 6.514, 17.542], [8.423, 8.6, 18.071], [0.425, 5.556, 15.858], [5.344, 7.464, 16.34], [7.533, 2.312, 14.715], [2.646, 5.804, 11.772], [1.103, 1.634, 16.56], [9.669, 4.04, 16.39], [3.698, 10.017, 15.085], [4.16, 8.058, 15.585], [1.595, 4.924, 14.238], [2.601, 8.84, 20.259], [5.624, 2.673, 14.971], [9.567, 1.058, 19.936], [9.657, 4.777, 18.586], [4.418, 0.903, 18.202], [6.362, 6.677, 15.506], [2.654, 4.09, 14.97], [8.094, 7.344, 16.444], [8.04, 3.455, 18.408], [2.386, 0.023, 16.445], [6.244, 8.67, 16.846]]}, "structure_after_r2SCAN": {"cell_angstrom": [10.5, 10.5, 29.0], "elements": "O Si O O O Si Si Si Si O O Si O O Si O O Si O O O Si O O O O O Si Si Si O O O O O Si O Si O Si O O O Si Si O O O Si Si O O Si O Si O O O O O O Si O O Si O O O O O O Si Hf O O Hf O Hf O Hf O O Hf O Hf O O O O O Hf Hf Hf O O Hf O O O Hf O Hf O Hf O O O O Hf Hf Hf Hf O Hf O O O Hf O O O O O Hf O Hf O O O O Hf O O O O Hf O O O O O Hf O O O O Sc P O O Sc O Sc O O O Sc O Sc O O P Sc O O O", "tags": "0001011010000111101011011110001101000101110000011001111010000110010101112222112111222211111122212211222211112211122221122121221111122111212222111111111111111111111111", "positions_angstrom": [[9.705, 2.914, 5.181], [5.353, 4.503, 6.592], [2.316, 9.972, 5.705], [6.145, 3.683, 10.494], [0.91, 6.389, 7.521], [9.213, 6.234, 11.72], [5.266, 10.425, 11.627], [0.956, 6.766, 5.922], [1.617, 7.035, 11.511], [6.154, 0.969, 7.787], [7.594, 1.298, 5.619], [10.492, 2.656, 8.331], [0.578, 3.699, 7.236], [7.644, 8.623, 10.18], [4.921, 2.666, 10.787], [1.524, 7.281, 9.904], [2.246, 10.127, 10.105], [9.18, 1.547, 5.957], [5.258, 10.103, 10.031], [6.654, 5.392, 6.212], [1.06, 3.674, 11.481], [2.271, 9.901, 11.713], [1.204, 1.643, 8.709], [1.011, 0.212, 12.346], [8.141, 7.301, 12.392], [5.536, 1.534, 11.815], [9.102, 4.612, 11.917], [7.882, 5.614, 7.218], [3.874, 9.891, 6.242], [2.011, 6.292, 8.707], [10.176, 6.286, 15.218], [6.41, 6.27, 9.858], [5.508, 2.968, 6.074], [0.184, 6.706, 12.149], [10.183, 0.298, 5.608], [0.75, 9.684, 6.171], [4.953, 0.424, 5.539], [7.741, 7.17, 9.485], [9.308, 1.839, 7.556], [2.4, 4.415, 11.004], [10.19, 0.025, 10.087], [3.644, 3.457, 11.321], [0.666, 5.363, 5.099], [6.073, 1.426, 6.221], [3.725, 6.947, 6.404], [9.153, 5.271, 6.373], [5.13, 4.514, 8.213], [2.237, 4.829, 9.408], [9.991, 3.41, 11.241], [10.303, 4.247, 5.914], [4.221, 5.457, 5.947], [9.84, 3.35, 9.625], [1.004, 0.085, 9.133], [8.924, 9.862, 12.215], [6.316, 4.74, 9.301], [3.804, 10.355, 7.806], [9.582, 1.958, 11.833], [2.442, 7.147, 5.468], [4.506, 8.368, 6.167], [0.769, 9.697, 7.804], [0.193, 8.203, 5.705], [7.775, 8.799, 11.806], [6.333, 9.408, 12.299], [7.91, 7.113, 7.868], [4.909, 0.551, 8.756], [2.157, 8.373, 12.208], [7.689, 4.542, 8.439], [4.398, 1.92, 9.447], [3.37, 6.848, 8.001], [3.773, 10.218, 12.318], [9.054, 6.458, 10.117], [10.02, 0.414, 11.665], [1.424, 5.774, 23.145], [1.415, 1.772, 21.577], [1.424, 4.298, 21.761], [4.922, 0.52, 23.158], [1.433, 0.104, 18.091], [3.14, 9.445, 18.27], [3.173, 4.624, 23.578], [1.395, 1.511, 19.562], [4.851, 3.179, 18.106], [10.165, 8.196, 19.902], [6.671, 3.184, 22.051], [6.674, -0.628, 23.584], [1.42, 0.517, 23.157], [8.42, 9.551, 21.763], [6.582, 0.351, 19.772], [1.282, 5.266, 17.701], [6.638, 5.608, 19.505], [3.132, 4.158, 16.077], [8.802, 1.88, 16.107], [4.894, 1.582, 19.454], [8.422, 5.773, 23.148], [4.918, 7.021, 21.57], [1.422, 9.552, 21.756], [6.759, 4.007, 18.017], [3.17, 1.814, 23.532], [8.417, 1.774, 21.572], [8.193, 0.094, 17.776], [10.165, 9.497, 18.116], [6.674, 7.063, 23.525], [8.421, 0.522, 23.156], [4.923, 9.548, 21.769], [3.172, 3.182, 22.056], [10.294, 2.896, 19.935], [3.216, 0.397, 19.743], [4.777, 8.231, 18.089], [3.28, 5.673, 19.294], [6.671, 8.435, 22.053], [10.171, 8.438, 22.042], [6.488, 9.477, 18.182], [3.014, 4.042, 18.12], [5.428, 0.278, 14.747], [4.922, 5.768, 23.153], [3.165, 7.066, 23.523], [10.164, 1.818, 23.534], [8.417, 7.023, 21.563], [1.38, 6.795, 19.362], [1.581, 2.594, 17.822], [10.173, 4.629, 23.575], [4.921, 4.297, 21.762], [10.216, 0.353, 16.242], [10.172, 7.069, 23.513], [4.978, 6.783, 19.436], [4.918, 1.77, 21.572], [3.17, 8.434, 22.048], [6.838, 2.849, 16.31], [3.063, 2.934, 19.918], [10.154, 5.641, 19.648], [6.771, 8.173, 19.776], [8.483, 6.736, 19.408], [10.173, -0.626, 23.573], [6.672, 4.622, 23.576], [1.384, 8.16, 17.924], [2.625, 2.005, 14.875], [8.319, 1.396, 19.542], [3.167, -0.628, 23.576], [8.422, 5.332, 17.688], [8.421, 4.301, 21.76], [1.424, 7.023, 21.559], [6.669, 1.815, 23.527], [10.17, 3.186, 22.057], [6.699, 2.896, 19.84], [4.559, 3.396, 14.107], [5.422, 5.875, 17.212], [8.924, 7.902, 17.752], [0.923, 4.906, 15.573], [5.82, 6.826, 16.016], [8.049, 1.67, 14.36], [2.65, 5.83, 11.755], [1.579, 1.005, 16.268], [10.175, 3.371, 16.069], [4.172, 9.428, 14.79], [4.651, 7.452, 15.26], [2.093, 4.265, 13.949], [3.078, 8.134, 19.934], [6.137, 2.083, 14.596], [10.06, 0.353, 19.632], [10.141, 4.09, 18.273], [4.929, 0.231, 17.877], [6.826, 6.035, 15.171], [3.157, 3.437, 14.676], [8.562, 6.675, 16.133], [8.526, 2.765, 18.083], [2.881, -0.602, 16.148], [6.736, 8.015, 16.533]]}, "run_times": ["melt and quench of 2 cells with the learned potential PET-MAD, 64 runs (166 atoms): 2,189 to 5,757 s each on 4 vCPUs (AMD EPYC, Intel Xeon).", "r²SCAN relaxation, 128 runs (166 atoms): 149 to 872 s each on 16 vCPUs (AMD EPYC, Intel Xeon).", "HSE06 single point, 4 runs (166 atoms): 520 to 951 s each on 16 vCPUs (AMD EPYC, Intel Xeon)."]}